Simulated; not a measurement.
{"formula": "Sc4SnBiO", "space_group": "Cmcm", "property": "orbital make-up of the electronic states", "method": {"name": "r²SCAN, with Löwdin's projections of the states", "program": "our DFT code", "known_error": "In our tests on 61 crystals, our DFT code and VASP agreed within 0.05 eV on a centre and 1 point on a share nine times in ten, but another choice of orbitals often changes a share by 10 to 60% of itself, and typically moves a centre by 0.1 eV, or by 0.3 for an early metal's d and 0.7 for a metal's p."}, "notes": ["Our DFT code projects the states on free atoms' orbitals, made orthogonal by Löwdin's method, and our own script averages over energy, so counts and shares are approximate.", "A shell's centre is the mean energy of the middle 80% of its filled states, over all its element's atoms, and its marks are the means around their 10% and 90% points. Its count includes its share of the bonds, so a formally empty shell has one too.", "What a shell has below the lowest energy that is counted, as in the 2s bands of N, O and F, is left out, so its count can be short.", "Energies are from the Fermi level, and states are counted down to −12 eV, or −17 for Sn 5s and Bi 6s. A shell may have gaps between its marks, so its centre is a mean and needn't be a level. Weight in a distant band can pull a mark far out, and the centre too.", "Densities of states are of both spins, and are converged to about 5%, except beside narrow peaks and in dips. Those at the Fermi level are averaged over about 0.1 eV, so beside a steep edge they take in its tail.", "The rest of the states lies in shells that aren't named, such as most elements' outer s, or in no orbital, as between the atoms. Most metals' empty p shells aren't projected on, so their neighbours' counts and shares take in part of that weight.", "The d shell of Sc is wide enough to take in part of the neighbours' states, so its weight in the filled states and at the Fermi level can be too high.", "These states are calculated without spin–orbit coupling, which would split Bi 6p and Sn 5p."], "caution": "The crystal's structure or ground state is in some doubt; see the notes after the results.", "structure": {"cell": {"a": 6.024, "b": 15.925, "c": 6.018}, "sites": [["Sc", "4c", 0, 0.0734, 0.25], ["Sc", "4c", 0, 0.4166, 0.25], ["Sc", "8d", 0.25, 0.25, 0], ["Sn", "4c", 0, 0.8889, 0.25], ["Bi", "4c", 0, 0.6066, 0.25], ["O", "4c", 0, 0.2567, 0.25]], "relaxed_in": "r²SCAN", "starting_structure": "a calculated one from the Alexandria database"}, "values": {"filled_shells": {"Sc 3d": {"electrons_per_atom": 1.8, "centre_eV": -2.12, "lower_mark_eV": -6.7, "upper_mark_eV": -0.2}, "Sn 5s": {"electrons_per_atom": 1.4, "centre_eV": -8.01, "lower_mark_eV": -8.3, "upper_mark_eV": -5.8}, "Sn 5p": {"electrons_per_atom": 3.5, "centre_eV": -2.46, "lower_mark_eV": -4.2, "upper_mark_eV": -1.5}, "Bi 6s": {"electrons_per_atom": 1.6, "centre_eV": -11.89, "lower_mark_eV": -12.1, "upper_mark_eV": -10.7}, "Bi 6p": {"electrons_per_atom": 4.0, "centre_eV": -3.43, "lower_mark_eV": -4.6, "upper_mark_eV": -2.0}, "O 2p": {"electrons_per_atom": 4.9, "centre_eV": -6.59, "lower_mark_eV": -7.3, "upper_mark_eV": -5.7}}, "states_at_the_fermi_level_per_eV_per_atom": 0.57, "mean_states_per_eV_per_atom_in_ranges_from_the_fermi_level": {"−1.5 to 0 eV": 0.34, "−0.3 to 0 eV": 0.89, "0 to 0.3 eV": 0.63, "0 to 1.5 eV": 0.97}, "shares_at_the_fermi_level_percent": {"Sc 3d": 89, "Sn 5p": 3, "Bi 6p": 2, "O 2p": 1, "the rest": 5}, "states_at_the_fermi_level_per_eV_per_atom_of_its_element": {"Sc 3d": 0.89, "Sn 5s": 0.003, "Sn 5p": 0.1, "Bi 6s": 0.004, "Bi 6p": 0.065, "O 2p": 0.033}}, "ground_state": {"method": "r²SCAN", "program": "our DFT code", "energy_above_hull_meV_per_atom": 85, "magnetic_order": "ferromagnetic", "kind_of_order_is_decided_in_this_method": false}, "notes_on_the_results": {"notes": ["Within 1.5 eV of the Fermi level the density of states, per eV and atom and averaged over about 0.1 eV, is highest (1.61) at the upper end of that range. Within 1.5 eV of the Fermi level it is lowest (0.024) at −0.80 eV.", "The remaining notes are on the crystal's structure and ground state.", "The magnetic order is undecided, since the lowest states are too close to rank with confidence. DFT often gives a metal weak moments that the real one lacks, so this one's may not be real."]}, "run_times": {"this_property": ["Our DFT code, r²SCAN single point with density of states (14 atoms, 294 k-points, 1,584-point k-mesh for the density of states, spin-polarised): 3.6 min on 16 vCPUs (Intel Xeon)."]}}